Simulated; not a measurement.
{"formula": "Sr2CaS3", "space_group": "P-3m1", "property": "large polarons", "method": {"name": "r²SCAN+rVV10, by Fröhlich's model and Feynman's solution of it, from the band masses, the Born charges and the vibrations at Γ, with the response to a field in r²SCAN", "program": "dft", "known_error": "In our tests on six simple semiconductors and halides, the electrons' coupling lay within 20% of the value that follows from measurements in five (listed by Devreese, arXiv:cond-mat/0004497) and was half of it in CuCl (whose measured phonon we took from memory), and holes, edges of d or f bands and compounds of Pb, Bi or Po weren't tested."}, "notes": ["Masses are in electron masses, at the polar phonons' energy from each band edge, and α is the Fröhlich coupling. The model leaves out short-range forces, which can trap a carrier whatever its α.", "The remaining notes are on the crystal's structure and ground state.", "The gap in r²SCAN+rVV10 is typically 20 to 30% too narrow, by our tests."], "values": {"electron_frohlich_coupling": 1.65, "electron_polaron_binding_meV": 65, "electron_polaron_mass_m_e": 0.59, "hole_frohlich_coupling": 2.2, "hole_polaron_binding_meV": 88, "hole_polaron_mass_m_e": 1.4, "mean_longitudinal_polar_phonon_meV": 39}, "structure": {"cell": {"a": 4.173, "c": 10.232}, "sites": [["Sr", "2d", "1/3", "2/3", 0.3278], ["Ca", "1a", 0, 0, 0], ["S", "1b", 0, 0, 0.5], ["S", "2d", "1/3", "2/3", 0.845]], "relaxed_in": "r²SCAN+rVV10", "starting_structure": "a calculated one from the Open Quantum Materials Database"}, "ground_state": {"method": "r²SCAN+rVV10", "program": "dft", "energy_above_hull_meV_per_atom": 12, "magnetic_order": "none"}, "notes_on_the_results": {"notes": ["ε∞ is 4.41 and ε₀ is 10.4, and 1/ε∞ − 1/ε₀, as a mean over directions, is 0.131. The longitudinal polar modes that screen most lie at about 38 meV.", "Electrons, at M: the conductivity mass is 0.42, and α uses ⟨√m⟩² = 0.46. Summed over the polar modes, α is 1.65, and with a mean phonon of 39 meV the length √(ħ/2mω) is 14.7 Å. The polaron is bound by 65.3 meV, and its mass is 0.59. With the band's anisotropy, the coupling adds to the polaron's mass, to first order, as α = 1.85 would in a round band. By direction and band, the masses run from about 0.31 to 1.3 or more, so one mass stands for them only roughly.", "Holes, at Γ: the conductivity mass is 0.92, and α uses ⟨√m⟩² = 0.80, over 3 bands. Summed over the polar modes, α is 2.20, and with a mean phonon of 39 meV the length √(ħ/2mω) is 11.1 Å. The polaron is bound by 87.5 meV, and its mass is 1.4. The bands' mixing, which is left out, would make the polaron heavier. By direction and band, the masses run from about 0.26 to 1.7 or more, so one mass stands for them only roughly. The band is no ellipsoid, and by a rough estimate its warping could change the polaron's mass by a tenth to a fifth.", "Each band within 0.12 eV of an edge is calculated out to 0.4 Å⁻¹ from it, and interpolated smoothly between the calculated directions. The conductivity mass is from the carriers' mean squared speed in those bands, by Boltzmann's weights. Their kT is set to two fifths of the phonons' energy, so that a parabolic band's current would be carried at that energy.", "For the coupling and the range of masses, a band is taken as a parabola in each direction, which understates α and the polaron's mass where it flattens further out. Where it doesn't reach the phonons' energy, the parabola is fitted where it comes nearest to that, and is rough. In the coupling, a split-off band counts by its Boltzmann factor at 300 K, or is left out if it's over 0.04 eV away and flat in some direction. A polaron's mass is the conductivity mass times the factor that Feynman's whole solution gives for the ellipsoid that best fits its band."]}, "run_times": {"this_property": ["r²SCAN+rVV10 finite-difference Γ-point phonons with their ground state (6 atoms, 72 k-points): 18 s on 16 vCPUs (AMD EPYC).", "r²SCAN DFPT permittivity and Born charges with their ground state (6 atoms, 72 k-points, further k-points of its own for the field's response): 18 s on 4 vCPUs (AMD EPYC).", "r²SCAN+rVV10 single point with band energies, 2 runs (6 atoms, 72 k-points): 9 s (bands at 98 k-points) and 13 s (bands at 56 k-points) on 4 vCPUs (AMD EPYC).", "Together these used 7.5 vCPU-minutes."]}}